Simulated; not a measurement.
{"fragment": "H", "formula": "H", "covered_by": "CO*, 12 in the cell, or 7.5 a nm²", "face": "Ru(0001)", "about": "Part of a network of reactions for the thermal atomic layer deposition of Ru on itself. The slab was cut from the crystal at rev-vdW-DF2's lattice (a = 2.711, c = 4.276 Å), and is 6.4 Å thick, with its lowest 50% of atoms held. In rev-vdW-DF2's tests of this slab with Cl, CO and an adatom, a finer k-mesh than the energies' moved an energy of adsorption by up to 0.01 eV (0.5%), a wider cell (where the site was the same) by 0.01 eV (0.6%), and more held layers by 0.07 eV (3.3%), where the percentages are of those energies' mean size.", "method": "Plane-wave PAW DFT in our DFT code. rev-vdW-DF2 made the structures and vibrations, from starts that learned potentials proposed, and r²SCAN+rVV10, optB88-vdW and RPBE are single points on those structures. optB88-vdW is close kin to rev-vdW-DF2, so their agreement shows little. RPBE has no dispersion, so it binds large fragments too weakly, to the slab and to each other. A star marks what is adsorbed. Energies are electronic, with no zero-point energy unless they say so. PET-MAD ran with D3 dispersion. The slab is Ru100, with its lowest 50 atoms held, in a cell of 1.59 nm² by 22.5 Å, with a dipole correction. Its k-mesh is 2×2 shifted for structures and 3×3 shifted for energies, which are extrapolated from a Gaussian smearing of 0.2 eV. Each energy had a search for lower electronic states. rev-vdW-DF2's also tested for a magnet, and the other methods have spin only where it found one. In a bond or a structure the slab's atoms are marked (s) and the layer's (l), and z is from the slab's highest atom under the layer alone. Atoms count as bonded within 1.22 times the sum of their covalent radii plus 0.1 Å, and hollows of different stacking aren't told apart. Wavenumbers are with the slab held still, so by the reduced mass the stretch of a bond to one of its atoms is too low, by up to about half where that atom is much the lighter. The layer is held still too, so the stretch of a heavy atom's bond to one of its light atoms can be several times too low. The layer's copies are spectators, and whatever the equation names is added to them. Every structure has that same count, which stay whole on the slab but are arranged anew, and its energy is taken against the layer alone, as its own search arranged it, which needn't be the lowest way. What is added can squeeze the spectators into the rest of a small cell, which can cost more than on a wide face at this coverage. Only a metal atom that is added, bare or in a complex, may bond to spectators, and not if one of its ligands is their like. Any other bond to one counts as another species, and so as another step. Whether such a layer would form, or last at a process's temperature, isn't tested here.", "the_layer_alone_in_rev-vdW-DF2": {"copies_by_their_bonds": {"C to 1 Ru": 9, "C to 3 Ru": 3}}, "known_errors": ["Against 9 binding energies of H, O and small molecules on Ru, Rh and Ir, derived from measurements, the mean absolute error was 0.33 eV (29% of the mean size) in rev-vdW-DF2, 0.49 (43%) in r²SCAN+rVV10, 0.33 (29%) in optB88-vdW and 0.29 (25%) in RPBE. In rev-vdW-DF2, all of them were too strong. RPBE's error is mostly that of NH₃ and two alkanes, which it binds too weakly or not at all. In rev-vdW-DF2, 7 differences between them of over 0.2 eV (0.61 on average) were 25% off, and 100% had the right sign. So rev-vdW-DF2 missed our pass mark (0.2 eV and 25%, with differences under 50% off and 85% right in sign). Trends between faces are barely tested. No measured case had a halogen, a precursor or a large ligand, or was on Mo or a compound.", "That check is of clean faces. Among spectators only two values were checked, water's binding among O on Ru and CO's barrier to burning among O on Rh (with 0.44 of a layer, against the measured 0.5), and the mean absolute error was 0.18 eV (20% of the mean size) in rev-vdW-DF2, 0.33 (37%) in r²SCAN+rVV10, 0.18 (21%) in optB88-vdW and 0.27 (30%) in RPBE. These are too few for a pass.", "A lower arrangement may exist. A fragment that is no step's reactant has seldom had such a start.", "Of 161 random states and tops on covered faces, a search twice as long from another seed found one lower by over 0.1 eV for 29 (18%), by 1.12 eV at most, and only a higher one for 25. It found one for 1 of the 2 that had none.", "In 14 random cases with no spin in the narrower cells, VASP's r²SCAN+rVV10 gave the saddles' heights over their two ends within 0.008 eV of this program's on average (1.0% of their mean size), and 0.04 eV at worst."], "search": "The learned potential PET-MAD relaxed 73 starts, and then 32 changes to the lowest. Some were set aside, as it bonded to a spectator (5 starts). Another learned potential relaxed the lowest again. DFT relaxed 4 of the proposed structures.", "reaction": "0.5 H2(g) → H*", "its_energy_eV": {"covered": {"rev-vdW-DF2": -0.51, "r²SCAN+rVV10": -0.6, "optB88-vdW": -0.44, "RPBE": -0.28, "range": "0.32 eV, 70% of their mean size (0.16 eV without RPBE)", "signs": "agree"}, "clean": {"rev-vdW-DF2": -0.62, "r²SCAN+rVV10": -0.73, "optB88-vdW": -0.56, "RPBE": -0.47}}, "rise_from_the_clean_face_eV": {"rev-vdW-DF2": 0.11, "r²SCAN+rVV10": 0.13, "optB88-vdW": 0.11, "RPBE": 0.19, "range": "0.08 eV, 59% of their mean size (0.02 eV without RPBE)", "signs": "agree"}, "in_rev-vdW-DF2": {"bonded": "H to 3 Ru", "bonded_on_the_clean_face": "H to 3 Ru", "bonds_to_the_slab_Å": {"H1–Ru(s)": [1.85, 1.9, 1.95]}, "bader_charge_e": -0.24, "work_function_eV": {"the_layer_alone": 6.45, "with_it": 6.44}, "wavenumbers_cm-1": "673 846 1178", "to_the_nearest_spectators_Å": ["H1–C(l) 3.02", "H1–C(l) 3.11", "H1–C(l) 3.21"], "structure_Å": "H1 0.00 0.00 1.00; Ru(s) -0.01 -1.60 -0.11; Ru(s) -1.34 0.73 -0.05; Ru(s) 1.34 0.74 -0.12; C(l) 2.59 -1.31 1.85; C(l) -2.72 1.47 1.38; C(l) -2.55 -1.77 1.85"}, "notes": ["Some of the clean face's values are from a cell of another width."], "run_times": ["a search for a fragment's layers with the learned potential PET-MAD (162 atoms): 6,387 s on 16 vCPUs (Intel Xeon).", "anneals by molecular dynamics, and relaxations with a learned potential, and not DFT (124 atoms): 108 s on one shared H100.", "relaxations with a learned potential, and not DFT, 2 runs (124 to 125 atoms): 2 s each on one shared H100.", "rev-vdW-DF2 relaxation of a slab in our DFT code, 8 runs (124 to 125 atoms): 151 to 871 s each on 16 vCPUs (AMD EPYC, Intel Xeon).", "rev-vdW-DF2 single point on a slab in our DFT code, with a search for lower electronic states, 4 runs (124 to 125 atoms): 66 to 3,045 s each on 16 vCPUs (AMD EPYC, Intel Xeon).", "a search for a fragment's poses with the learned potential PET-MAD (101 atoms): 45 s on 16 vCPUs (AMD EPYC).", "a search for a fragment's poses among spectators with the learned potential PET-MAD (125 atoms): 572 s on 16 vCPUs (Intel Xeon).", "r²SCAN+rVV10 single point on a slab in our DFT code, with a search for lower electronic states, 2 runs (124 to 125 atoms): 328 to 561 s each on 16 vCPUs (AMD EPYC, Intel Xeon).", "optB88-vdW single point on a slab in our DFT code, with a search for lower electronic states, 2 runs (124 to 125 atoms): 123 to 145 s each on 16 vCPUs (AMD EPYC).", "RPBE single point on a slab in our DFT code, with a search for lower electronic states, 2 runs (124 to 125 atoms): 88 to 99 s each on 16 vCPUs (AMD EPYC).", "rev-vdW-DF2 force constants of an adsorbate by finite differences in our DFT code (125 atoms): 188 s on 16 vCPUs (AMD EPYC)."]}